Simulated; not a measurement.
{"formula": "UCo2Si2", "space_group": "I4/mmm", "property": "phonon-limited electrical resistivity", "method": {"name": "An attempt at harmonic phonons and their coupling to each spin's electrons by linear response in PBEsol, without spin–orbit coupling, and then at the Boltzmann equation with the spins held as they came out, whose result our own script scales to the converged plasma energies", "program": "dft"}, "notes": ["Magnons and disorder of the spins are left out. They add to the resistivity and mix the two spins' currents, the more so the nearer the ordering temperature is, which isn't calculated here. PBEsol treats the f electrons of U as ordinary band electrons, which is wrong where they are nearly localised. Spin–orbit coupling, which mixes the spins, is left out too, and may matter with U.", "These numbers are for spins that are held in order, which can itself make directions differ. If the real crystal orders only below 300 K, or not at all, then at 300 K its current isn't polarised, and any disordered moments may scatter more than the phonons do.", "It's in PBEsol since we don't run r²SCAN's linear response on magnets.", "The remaining notes are on the crystal's structure and ground state.", "A partly filled 5f shell has several states in r²SCAN, and a calculation can end in one that is up to 0.1 eV per atom above the lowest, with another gap and another ranking of the magnetic orders. In our tests, r²SCAN's volumes for metals with moments on uranium ran from 4% too small to 7% too large.", "DFT can miss strong correlation in the 5f bands of uranium, so the real states at the Fermi level may be quite different.", "r²SCAN can give a metal moments that are too large, or that the real one lacks, and can choose the wrong order."], "caution": "Some of these results are doubtful; see the notes after them.", "structure": {"cell": {"a": 4.002, "c": 9.23}, "sites": [["U", "2a", 0, 0, 0], ["Co", "4d", 0, 0.5, 0.25], ["Si", "4e", 0, 0, 0.3697]], "relaxed_in": "r²SCAN", "starting_structure": "a calculated one from the Materials Project"}, "values": {"resistivity_300K_microohm_cm": null}, "measured": ["The measured Néel temperature of its U atoms is 82.4 K (quoted by Mihalik et al., 2007)."], "ground_state": {"method": "r²SCAN", "program": "dft", "energy_above_hull_meV_per_atom": 0, "magnetic_order": "ferrimagnetic"}, "notes_on_the_results": {"notes": ["No value is given. PBEsol loses or turns 128% of its moments, so the response would be of another state than the ground state's. Either state may be the real one.", "Its moments change by 44% with the smearing and k-points of the linear response, so they are too fragile for it. The run's numbers follow all the same. They may be far off.", "The DFT code relaxed the crystal again in PBEsol, starting from the ground state's magnetic order, where its volume is 6.0% smaller and its cell's proportions change by 8%. The moments within its atoms' spheres are 78% below the ground state's, and its net moment is 0.96 μB per formula unit, against the ground state's 0.35. Linear response gave its harmonic phonons and their coupling to each spin's electrons, on a mesh that stands for a supercell 11 Å wide.", "With the spins held as they came out, the Boltzmann equation gives a perfect crystal 60.3 μΩ cm from phonons at 300 K, as the inverse of its mean conductivity. It is 57.1 in the plane of a and b, and 68.0 along c. The mean free path, weighted by the current, is 3.83 nm.", "Carriers, in PBEsol: those of the majority spin have a plasma energy of 1.45 eV and 2.60 states per eV per atom, with λ = 0.75 and λ_tr = 0.79. Those of the minority have a plasma energy of 1.68 eV and 0.48 states per eV per atom, with λ = 0.23 and λ_tr = 0.24. λ_tr counts each collision by how much it turns the current.", "By Ziman's formula, each spin's conductivity goes as its plasma energy squared over λ_tr. If only phonons scatter, and no collision flips a spin, the current's spin polarisation is then −65%.", "By Drude's formula, the resistivity is scaled from the plasma energies on the Fermi surface's mesh to the converged ones. On half as many points along each axis of that mesh, it differs by up to 1%. For any spin that carries much of the current, the full mesh's density of states is within 3% of the converged one. The phonons' own mesh wasn't refined. The phonons were calculated directly at none of the wavevectors that would double the primitive cell, so an instability there could be missed.", "The remaining notes are on the crystal's structure and ground state.", "Learned potentials relaxed some other structures of this formula and put them higher, and DFT didn't calculate them, so one may still be lower.", "The ground state's moments on uranium are the spins alone, without the orbital moments that spin–orbit coupling brings. The real moments on uranium, and their order, may be quite different, and in many such metals they vanish."], "on_the_method": {"known_error": "It leaves out magnons and disorder of the spins, and in our tests it gave 0.24 to 0.79 times the measured resistivities of seven magnets that are ordered at 300 K, and Fe's current a polarisation of 21%, against 77% measured in a film (arXiv:2412.20531), but no crystal in those tests has f electrons among its bands. Those runs had passed the checks that this one failed."}}, "run_times": {"this_property": ["PBEsol single point, 2 runs (5 atoms, spin-polarised): 4 s (128 k-points) and 8 s (1,600 k-points) on 4 vCPUs (AMD EPYC).", "PBEsol relaxation, with its SCF unconverged, 2 runs (5 atoms, 512 k-points, spin-polarised, 1 step): 33 to 66 s each on 4 vCPUs (AMD EPYC).", "PBEsol relaxation (5 atoms, 512 k-points, spin-polarised, 10 steps): 3.0 min on 16 vCPUs (Intel Xeon).", "PBEsol DFPT electron–phonon coupling with its ground state and Boltzmann resistivity (5 atoms, 9×9×9 k-mesh, 3×3×3 q-mesh, 22×22×22 fine k- and q-mesh, spin-polarised): 7.6 min on 60 vCPUs (AMD EPYC).", "Together these used 8.6 vCPU-hours."]}}